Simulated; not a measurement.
{"formula": "KGaSiO4", "space_group": "P31c", "property": "band gap", "method": {"name": "HSE06, without phonons or spin–orbit coupling, but for the values that name the coupling", "program": "dft", "known_error": "In our tests on crystals other than halides to which it gave 4 to 6 eV, HSE06 missed 14 measured band gaps by 0.4 eV on average, nearly always too narrow, and 28 edges of absorption by as much, either way."}, "values": {"band_gap_eV": 5.85, "gap_type": "direct", "valence_top_at": "Γ", "conduction_bottom_at": "Γ", "least_direct_gap_eV": 5.85, "band_gap_with_spin_orbit_eV": 5.84}, "structure": {"cell": {"a": 5.176, "c": 8.915}, "sites": [["K", "2a", 0, 0, 0], ["Ga", "2b", "1/3", "2/3", 0.1943], ["Si", "2b", "1/3", "2/3", 0.8092], ["O", "2b", "1/3", "2/3", 0.9903], ["O", "6c", 0.0256, 0.3794, 0.7509]], "relaxed_in": "r²SCAN", "starting_structure": "a calculated one, made by putting other elements into a structure from the Materials Project or the Crystallography Open Database and relaxing it with the learned potential PET-OMat"}, "ground_state": {"method": "r²SCAN", "program": "dft", "energy_above_hull_meV_per_atom": 0, "band_gap_eV": 4.68, "magnetic_order": "none"}, "notes_on_the_results": {"notes": ["The gap with spin–orbit coupling is HSE06's, less the 0.01 eV that the coupling takes from the gap in r²SCAN on this structure."]}, "run_times": {"this_property": ["HSE06 single point with band energies (14 atoms, 48 k-points, bands at 2 k-points): 29 s on 16 vCPUs (AMD EPYC).", "r²SCAN+SOC single point with band energies (14 atoms, 48 k-points, with a search for the band edges over many further k-points): 21 s on 16 vCPUs (AMD EPYC).", "Together these used 13 vCPU-minutes.", "Of these, the runs added for a study of the band edges with spin–orbit coupling (methods run: r²SCAN+SOC) used 5.6 vCPU-minutes.", "A calculation may also rest on runs that weren't added for it."]}}